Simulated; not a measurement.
{"formula": "MoO2", "space_group": "P4_2/mnm", "property": "barrier to an atom's migration", "of": {"atom": "O", "mechanism": "vacancy", "path": "the easiest"}, "method": {"name": "r²SCAN+U (U = 2.7 eV on Mo) in a supercell, on paths from nudged elastic bands in the learned potential PET-OMat", "program": "The DFT code, with UPET 0.3.1 and ASE 3.30 for the paths"}, "notes": ["The barrier is the least energy, above the lowest form of one isolated vacancy, at which the hops that were found join into an endless path. The energy to make the vacancy, its binding to other defects, and zero-point motion are left out.", "The supercell has 48 atoms and repeats every 9.2 Å, with the crystal's lattice held. The vacancy is neutral, since the crystal comes out as a metal. If the real one has a gap, its vacancy may be charged, and have another barrier.", "The potential's own values and the size corrections come from structures that the learned potential PET-OMat relaxed and DFT didn't. The potential was trained on PBE.", "Each energy has its own size correction, for the strain between the defect and its periodic copies, which the potential finds in a cell of 288 atoms.", "Fixed settings of the search for hops, unless a run says otherwise: BFGS relaxes the defect's forms to 0.015 eV/Å or for 150 steps, whichever comes first. A band starts with 5 to 9 images between its ends, and has springs of 1 eV/Å² and the improved tangent. FIRE moves it to 0.3 eV/Å or for 25 steps, and then, with its top image climbing and looser limits for the others, to 0.04 eV/Å or for 80 steps. A band that passes a resting place is split there. A top image that hasn't settled is then moved on its own, by BFGS. A hop is given up if its ends relax to other places, if over 0.12 eV/Å is left on its top image, or if an atom jumps over 2.2 Å between images. In a larger cell BFGS relaxes each form and saddle to 0.01 eV/Å or for 110 steps, with a saddle kept from moving along its band. Any band still running 120 minutes into the search is stopped, and so is any relaxation at 180 minutes.", "Fixed settings of DFT's correction of a hop: it takes up to 10 quasi-Newton steps, which start from the potential's force constants and move no atom over 0.2 Å. They end once the next is predicted to change the energy by under 0.02 eV, or 0.06 after the last that is allowed, and that change is added. A saddle whose first forces reach 0.15 eV/Å (rms) is also tested by a step off it, if any step is left.", "The remaining notes are on the crystal's structure and ground state.", "r²SCAN+U can choose the wrong magnetic order, or give one to a crystal that really has none."], "caution": "Some of these results are doubtful; see the notes after them.", "structure": {"cell": {"a": 4.655, "c": 3.201}, "sites": [["Mo", "2a", 0, 0, 0], ["O", "4f", 0.3033, 0.3033, 0]], "relaxed_in": "r²SCAN+U (U = 2.7 eV on Mo)", "starting_structure": "a calculated one from the Materials Project"}, "values": {"barrier_eV": 1.2, "path_crosses_the_crystal": "in all three directions", "hops_calculated_in_DFT": [{"between": "two O sites", "length_Å": 2.87, "saddle_above_the_lowest_form_eV": 1.2}], "neighbours_of_the_moving_atom": {"at_the_limiting_saddle": "2 Mo at 1.88 to 2.14 Å and 5 O at 2.61 to 2.81 Å", "nearest_other_atom_there": "Mo at 2.87 Å", "nearest_Mo_there_had_they_not_moved": "1.68 to 2.25 Å", "nearest_Mo_when_it_is_on_its_lattice_site": "3 at 2.00 to 2.06 Å"}, "size_correction_in_the_barrier_eV": 0.01, "by_the_learned_potential_alone": {"barrier_eV": 1.5, "energies_along_the_limiting_hop_without_size_correction_eV": [0.0, 0.49, 1.23, 1.49, 1.01, 0.41, 0.0], "limiting_hop_bows_by_Å": 0.3}}, "ground_state": {"method": "r²SCAN+U", "program": "dft", "energy_above_hull_meV_per_atom": 0, "magnetic_order": "ferromagnetic"}, "notes_on_the_results": {"notes": ["The supercell's net moment is 34.0 μB with the vacancy at rest, and 34.0 at the saddle. Each was started from one pattern of spins, and other states of the spins or orbitals, which weren't searched, could shift the barrier. With a U and so small a gap there are many such states, so the two cells may have ended in unlike ones.", "On the potential's vacancy and saddle, r²SCAN+U found forces of 0.33 eV/Å (rms). Relaxing them in r²SCAN+U moved atoms by up to 0.09 Å. That took 1 step for the vacancy and 2 steps for the saddle.", "To the potential this lattice is squeezed, with a mean pressure of 8.1 GPa, which can shift its own values. PET-OMat learned the oxides and fluorides of Mo with a Hubbard U. PET-OMat takes no spins as input, and learned mostly from parallel ones.", "In the supercell the potential has 1.49 eV for the saddle that limits its own easiest path, and on the same structures, with no atom moved, a second potential, MACE-MPA-0, has 1.36 eV.", "The search follows a limited number of forms and hops, and can miss a lower path. Of 6 candidate hops, 2 were followed to a saddle.", "The remaining notes are on the crystal's structure and ground state.", "Learned potentials relaxed some other structures of this formula and put them higher, and DFT didn't calculate them, so one may still be lower.", "The crystal comes out as a metal with its U, which suits insulators: a U favours moments, and an order of charges or orbitals that would open a gap can be missed.", "A U works against bonds between atoms of Mo or W, and favours moments in their place: in our tests with r²SCAN, it removed the pairs of MoO₂'s measured structure, and took the real La₂Mo₂O₇ from 9 to 67 meV per atom above the hull. Here such atoms have moments and lie near enough to bond, so those moments, the structure and any gap may be false, and the crystal may seem more stable than it is."]}, "run_times": {"this_property": ["The learned potential PET-OMat, relaxations and nudged elastic bands for a vacancy's hops (47 atoms, at least 2 paths, minima and saddles relaxed again with 287 atoms): 2.4 min on 16 vCPUs (Intel Xeon).", "The learned potential PET-OMat, finite-difference Hessian to precondition DFT's steps, 2 runs (47 atoms): 39 to 41 s each on 4 vCPUs (AMD EPYC).", "r²SCAN+U single point, 6 runs (47 atoms, 5×5×5 k-mesh, spin-polarised): 3.0 to 4.6 min each on 16 vCPUs, summing to 23 min.", "Together these used 6.9 vCPU-hours."]}}